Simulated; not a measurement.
{"formula": "Ba2FeSbO6", "space_group": "Fm-3m", "property": "effective masses", "method": {"name": "r²SCAN+U without spin–orbit coupling or phonons, as the bare bands' conductivity masses, averaged over each edge's carriers at 300 K", "program": "The DFT code and BoltzTraP2 26.3.1", "known_error": "We have no test on magnets, whose masses depend strongly on the functional and the U."}, "notes": ["The distance to the next band is the least at one k-point, among the states within 0.1 eV of the edge.", "The masses are averaged over magnetic domains.", "The moments are held in their order, which a real crystal may have lost at 300 K. Another order, even of nearly the same energy, can halve or double a heavy mass.", "These masses can depend strongly on the U, and with the same U two codes differed by a quarter in one of our tests. Real carriers in such a crystal may hop as small polarons, which are left out.", "The remaining notes are on the crystal's structure and ground state.", "In our tests on oxides, the gap in r²SCAN with a U missed measured ones by 0.5 eV on average, and was about as often too wide as too narrow.", "r²SCAN+U can choose the wrong magnetic order, or give one to a crystal that really has none."], "structure": {"cell": {"a": 8.111}, "sites": [["Ba", "8c", 0.25, 0.25, 0.25], ["Fe", "4a", 0, 0, 0], ["Sb", "4b", 0.5, 0.5, 0.5], ["O", "24e", 0.253, 0, 0]], "relaxed_in": "r²SCAN+U (U = 2.5 eV on Fe)", "starting_structure": "a calculated one from the Alexandria database"}, "values": {"electron_mass_mₑ": 1.4, "electron_density_of_states_mass_mₑ": 1.3, "effective_density_of_conduction_states_at_300_K_per_cm3": 3.8e+19, "distance_to_the_next_conduction_band_of_its_spin_eV": 0.14, "hole_mass_mₑ": 1.4, "hole_density_of_states_mass_mₑ": 3.9, "effective_density_of_valence_states_at_300_K_per_cm3": 1.9e+20, "distance_to_the_next_valence_band_of_its_spin_eV": 0.0}, "ground_state": {"method": "r²SCAN+U", "program": "dft", "energy_above_hull_meV_per_atom": 0, "magnetic_order": "antiferromagnetic"}, "notes_on_the_results": {"notes": ["The magnetic cell is twice as large as the crystal's primitive cell. That folds the bands, so the next band can be the same one, brought from another wavevector."]}, "run_times": {"this_property": ["r²SCAN+U single point with band energies, 6 runs (20 atoms, 150 k-points, spin-polarised): from 9 s (bands at 1 k-point) to 45 s (bands at 320 k-points) on 16 vCPUs (AMD EPYC), summing to 2.9 min.", "BoltzTraP2, band interpolation and Boltzmann transport (20 atoms, 24 bands, 453 irreducible k-points): 8 s on 4 vCPUs (Intel Xeon).", "Together these used 46 vCPU-minutes."]}}